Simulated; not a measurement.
{"formula": "Ba3Mn2ZrO9", "space_group": "P6_3/mmc", "property": "Bader charges", "method": {"name": "r²SCAN+U (U = 1.7 eV on Mn), with Bader's analysis of the density", "program": "our DFT code", "known_error": "In our tests on over 100 crystals, our DFT code's and VASP's mean charges of an element differed by 0.01 e in the median, and by about 0.3 e at most, in perchlorates, where our DFT code's match a calculation with all the electrons."}, "notes": ["Sites are numbered by element in the order of the structure's list, and are given only where an element's atoms differ by 0.05 e or more.", "A Bader charge is not an oxidation state: in a salt it's usually smaller, and in an alloy it also counts how the atoms share the space.", "Our own script averages the atoms' charges, and gives any maximum of the density on a bond between two like atoms of a non-metal or metalloid to those atoms.", "The remaining notes are on the crystal's structure and ground state.", "In our tests on oxides, the gap in r²SCAN with a U missed measured ones by 0.5 eV on average, and was about as often too wide as too narrow.", "r²SCAN+U can choose the wrong magnetic order, or give one to a crystal that really has none."], "values": {"mean_charges_e": {"Ba": 1.6, "Mn": 1.98, "Zr": 2.61, "O": -1.26}, "charges_of_unlike_sites_e": {"O1": -1.17, "O2": -1.31}, "mean_basin_volumes_Å3": {"Ba": 21.5, "Mn": 6.7, "Zr": 9.8, "O": 12.5}}, "structure": {"cell": {"a": 5.741, "c": 14.043}, "sites": [["Ba", "2b", 0, 0, 0.25], ["Ba", "4f", "1/3", "2/3", 0.0951], ["Mn", "4f", "1/3", "2/3", 0.6591], ["Zr", "2a", 0, 0, 0], ["O", "6h", 0.5219, 0.0438, 0.25], ["O", "12k", 0.1728, 0.3456, 0.5849]], "relaxed_in": "r²SCAN+U (U = 1.7 eV on Mn)", "starting_structure": "a guess, made by putting other elements into another crystal's structure, and relaxing or resizing it with learned potentials"}, "ground_state": {"method": "r²SCAN+U", "program": "our DFT code", "energy_above_hull_meV_per_atom": 1, "magnetic_order": "antiferromagnetic"}, "run_times": {"this_property": ["Our DFT code, r²SCAN+U single point with Bader charges (30 atoms, 147 k-points, spin-polarised): 51 s on 16 vCPUs (AMD EPYC)."]}}